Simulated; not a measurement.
{"formula": "ZrRh6Al5", "space_group": "Cmmm", "property": "orbital make-up of the electronic states", "method": {"name": "r²SCAN, with Löwdin's projections of the states", "program": "our DFT code", "known_error": "In our tests on 61 crystals, our DFT code and VASP agreed within 0.05 eV on a centre and 1 point on a share nine times in ten, but another choice of orbitals often changes a share by 10 to 60% of itself, and typically moves a centre by 0.1 eV, or by 0.3 for an early metal's d and 0.7 for a metal's p."}, "notes": ["Our DFT code projects the states on free atoms' orbitals, made orthogonal by Löwdin's method, and our own script averages over energy, so counts and shares are approximate.", "A shell's centre is the mean energy of the middle 80% of its filled states, over all its element's atoms, and its marks are the means around their 10% and 90% points. Its count includes its share of the bonds, so a formally empty shell has one too.", "Energies are from the Fermi level, and states are counted down to −12 eV, or −17 for Zr 4d and Al 3p. A shell may have gaps between its marks, so its centre is a mean and needn't be a level. Weight in a distant band can pull a mark far out, and the centre too.", "Densities of states are of both spins, and are converged to about 5%, except beside narrow peaks and in dips. Those at the Fermi level are averaged over about 0.1 eV, so beside a steep edge they take in its tail.", "The rest of the states lies in shells that aren't named, such as most elements' outer s, or in no orbital, as between the atoms. Most metals' empty p shells aren't projected on, so their neighbours' counts and shares take in part of that weight."], "values": {"filled_shells": {"Zr 4d": {"electrons_per_atom": 2.9, "centre_eV": -3.89, "lower_mark_eV": -6.3, "upper_mark_eV": -1.3}, "Rh 4d": {"electrons_per_atom": 8.5, "centre_eV": -3.45, "lower_mark_eV": -5.6, "upper_mark_eV": -1.8}, "Al 3p": {"electrons_per_atom": 2.1, "centre_eV": -4.49, "lower_mark_eV": -7.7, "upper_mark_eV": -1.5}}, "states_at_the_fermi_level_per_eV_per_atom": 0.29, "mean_states_per_eV_per_atom_in_ranges_from_the_fermi_level": {"−1.5 to 0 eV": 0.25, "−0.3 to 0 eV": 0.29, "0 to 0.3 eV": 0.35, "0 to 1.5 eV": 0.46}, "shares_at_the_fermi_level_percent": {"Rh 4d": 59, "Al 3p": 23, "Zr 4d": 8, "the rest": 10}, "states_at_the_fermi_level_per_eV_per_atom_of_its_element": {"Zr 4d": 0.26, "Rh 4d": 0.34, "Al 3p": 0.16}}, "structure": {"cell": {"a": 4.227, "b": 12.687, "c": 6.278}, "sites": [["Zr", "2a", 0, 0, 0], ["Rh", "4l", 0, 0.5, 0.2632], ["Rh", "8n", 0, 0.1695, 0.2573], ["Al", "2d", 0, 0, 0.5], ["Al", "4i", 0, 0.3287, 0], ["Al", "4j", 0, 0.3344, 0.5]], "relaxed_in": "r²SCAN", "starting_structure": "a calculated one from the Alexandria database"}, "ground_state": {"method": "r²SCAN", "program": "our DFT code", "energy_above_hull_meV_per_atom": 28, "magnetic_order": "none"}, "notes_on_the_results": {"notes": ["Within 1.5 eV of the Fermi level the density of states, per eV and atom and averaged over about 0.1 eV, is highest (0.70) at +0.55 eV. It stays above half of that from +0.18 to +1.18 eV. Within 1.5 eV of the Fermi level it is lowest (0.15) at −0.65 eV."]}, "run_times": {"this_property": ["Our DFT code, r²SCAN single point with density of states (12 atoms, 486 k-points, 2,816-point k-mesh for the density of states): 31 s on 16 vCPUs (AMD EPYC)."]}}